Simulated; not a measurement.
{"series": "Permittivity and gap: perovskite CaMO₃, as a (111) film at +2% biaxial strain", "what_changes": "M", "about": "These values are gathered from the members' own records, and the series may have further members that aren't given here. A pair of members is compared in the methods that have both. The methods disagree on it if two put it in opposite orders, each by more than any stated margin, and it's otherwise too close to tell if one is within that margin. Signs are counted likewise. A percentage is null where the mean size is within the margin. Agreement between methods doesn't show that they're right.", "quantities": [{"quantity": "1000 over the static permittivity normal to the film", "methods_and_checks": [{"for": ["Hf", "Zr"], "about": "DFT in VASP at 0 K, in small ordered cells, from structures that the learned potential PET-MAD proposed. Each functional has its own relaxations. A ferroelectric cell's permittivity is that of one frozen domain. So a dopant or strain that makes it more polar can lower it here, and yet raise it at room temperature, by bringing the Curie point nearer. No such permittivity has a check against measurements. Of the checks against measurements that bear on such cells, r²SCAN+rVV10 passed 2 and missed 1, as the members' records say."}, {"for": ["Ti"], "about": "DFT in VASP at 0 K, in small ordered cells, from structures that the learned potential PET-MAD proposed. Each functional has its own relaxations. A ferroelectric cell's permittivity is that of one frozen domain. So a dopant or strain that makes it more polar can lower it here, and yet raise it at room temperature, by bringing the Curie point nearer. No such permittivity has a check against measurements. Of the checks against measurements that bear on such cells, r²SCAN+rVV10 passed 2 and missed 3, as the members' records say. Undoped CaTiO₃'s permittivity in r²SCAN+rVV10 is about 290 to 590 along its axes, against a measured 170 at room temperature (quoted by Železný and others)."}], "members": [{"member": "Hf", "r²SCAN+rVV10": 34.1, "PBEsol": 29.3, "LDA": 31.0}, {"member": "Ti", "note": "By formal charges, its ions' shifts give a polarisation in µC/cm² of 13.5 in r²SCAN+rVV10, 14.9 in PBEsol and 7.5 in the LDA. Its own record lists a doubt.", "r²SCAN+rVV10": 4.9, "PBEsol": 4.9, "LDA": 4.3}, {"member": "Zr", "r²SCAN+rVV10": 24.4, "PBEsol": 21.1, "LDA": 23.4}], "agreement": {"margin": 0.4, "all methods": {"on_each_member's_sign": {"agree": 3, "disagree": 0}, "on_each_pair's_order": {"agree": 3, "disagree": 0}}, "PBEsol against r²SCAN+rVV10": {"on_each_member's_sign": {"agree": 3, "disagree": 0}, "on_each_pair's_order": {"agree": 3, "disagree": 0}, "mean_difference": -2.7, "mean_absolute_difference_as_percent_of_the_mean_size": 12.8, "mean_absolute_difference_in_changes_between_members_as_percent_of_their_mean_size": 16.4}, "LDA against r²SCAN+rVV10": {"on_each_member's_sign": {"agree": 3, "disagree": 0}, "on_each_pair's_order": {"agree": 3, "disagree": 0}, "mean_difference": -1.57, "mean_absolute_difference_as_percent_of_the_mean_size": 7.4, "mean_absolute_difference_in_changes_between_members_as_percent_of_their_mean_size": 8.6}}}, {"quantity": "1000 over the mean static permittivity", "methods_and_checks": [{"for": ["Hf", "Zr"], "about": "DFT in VASP at 0 K, in small ordered cells, from structures that the learned potential PET-MAD proposed. Each functional has its own relaxations. A ferroelectric cell's permittivity is that of one frozen domain. So a dopant or strain that makes it more polar can lower it here, and yet raise it at room temperature, by bringing the Curie point nearer. No such permittivity has a check against measurements. Of the checks against measurements that bear on such cells, r²SCAN+rVV10 passed 2 and missed 1, as the members' records say."}, {"for": ["Ti"], "about": "DFT in VASP at 0 K, in small ordered cells, from structures that the learned potential PET-MAD proposed. Each functional has its own relaxations. A ferroelectric cell's permittivity is that of one frozen domain. So a dopant or strain that makes it more polar can lower it here, and yet raise it at room temperature, by bringing the Curie point nearer. No such permittivity has a check against measurements. Of the checks against measurements that bear on such cells, r²SCAN+rVV10 passed 2 and missed 3, as the members' records say. Undoped CaTiO₃'s permittivity in r²SCAN+rVV10 is about 290 to 590 along its axes, against a measured 170 at room temperature (quoted by Železný and others)."}], "members": [{"member": "Hf", "r²SCAN+rVV10": 32.6, "PBEsol": 28.4, "LDA": 30.6}, {"member": "Ti", "note": "By formal charges, its ions' shifts give a polarisation in µC/cm² of 13.5 in r²SCAN+rVV10, 14.9 in PBEsol and 7.5 in the LDA. Its own record lists a doubt.", "r²SCAN+rVV10": 4.9, "PBEsol": 5.2, "LDA": 4.1}, {"member": "Zr", "r²SCAN+rVV10": 23.6, "PBEsol": 21.0, "LDA": 23.8}], "agreement": {"margin": 0.4, "all methods": {"on_each_member's_sign": {"agree": 3, "disagree": 0}, "on_each_pair's_order": {"agree": 3, "disagree": 0}}, "PBEsol against r²SCAN+rVV10": {"on_each_member's_sign": {"agree": 3, "disagree": 0}, "on_each_pair's_order": {"agree": 3, "disagree": 0}, "mean_difference": -2.17, "mean_absolute_difference_as_percent_of_the_mean_size": 11.6, "mean_absolute_difference_in_changes_between_members_as_percent_of_their_mean_size": 16.2}, "LDA against r²SCAN+rVV10": {"on_each_member's_sign": {"agree": 3, "disagree": 0}, "on_each_pair's_order": {"agree": 3, "disagree": 0}, "mean_difference": -0.867, "mean_absolute_difference_as_percent_of_the_mean_size": 4.9, "mean_absolute_difference_in_changes_between_members_as_percent_of_their_mean_size": 7.9}}}, {"quantity": "the permittivity between fields of ±1 MV/cm normal to the film", "methods_and_checks": [{"for": ["Hf", "Zr"], "about": "DFT in VASP at 0 K, in small ordered cells, from structures that the learned potential PET-MAD proposed. Each functional has its own relaxations. For such cells it has no check against measurements."}, {"for": ["Ti"], "about": "DFT in VASP at 0 K, in small ordered cells, from structures that the learned potential PET-MAD proposed. Each functional has its own relaxations. Of the checks against measurements that bear on such cells, r²SCAN+rVV10 passed none and missed 1, as the members' records say."}], "members": [{"member": "Hf", "r²SCAN+rVV10": 29.5, "PBEsol": 34.1, "LDA": 32.3}, {"member": "Ti", "note": "The field switches it in r²SCAN+rVV10 and PBEsol. Its own record lists a doubt.", "r²SCAN+rVV10": 280.0, "PBEsol": 304.0, "LDA": 214.0}, {"member": "Zr", "r²SCAN+rVV10": 40.7, "PBEsol": 47.0, "LDA": 42.5}], "agreement": {"margin": 6.4, "all methods": {"on_each_member's_sign": {"agree": 3, "disagree": 0}, "on_each_pair's_order": {"agree": 3, "disagree": 0}}, "PBEsol against r²SCAN+rVV10": {"on_each_member's_sign": {"agree": 3, "disagree": 0}, "on_each_pair's_order": {"agree": 3, "disagree": 0}, "mean_difference": 11.6, "mean_absolute_difference_as_percent_of_the_mean_size": 10.0, "mean_absolute_difference_in_changes_between_members_as_percent_of_their_mean_size": 7.7}, "LDA against r²SCAN+rVV10": {"on_each_member's_sign": {"agree": 3, "disagree": 0}, "on_each_pair's_order": {"agree": 3, "disagree": 0}, "mean_difference": -20.5, "mean_absolute_difference_as_percent_of_the_mean_size": 20.2, "mean_absolute_difference_in_changes_between_members_as_percent_of_their_mean_size": 27.5}}}, {"quantity": "the gap, in eV", "methods_and_checks": ["DFT in VASP at 0 K, in small ordered cells, from structures that the learned potential PET-MAD proposed. Each functional has its own relaxations, but for the hybrids and any G₀W₀, which are on the r²SCAN+rVV10 structures. Of the checks against measurements that bear on such cells, HSE06 passed 1 and missed none, as the members' records say."], "members": [{"member": "Hf", "r²SCAN+rVV10": 5.0, "PBEsol": 4.41, "LDA": 4.38, "HSE06": 6.12, "dielectric-dependent hybrid": 6.64}, {"member": "Ti", "note": "Its own record lists a doubt.", "r²SCAN+rVV10": 2.93, "PBEsol": 2.56, "LDA": 2.39, "HSE06": 4.1, "dielectric-dependent hybrid": 4.04}, {"member": "Zr", "r²SCAN+rVV10": 4.53, "PBEsol": 3.98, "LDA": 4.01, "HSE06": 5.63, "dielectric-dependent hybrid": 6.03}], "agreement": {"margin": 0.02, "all methods": {"on_each_member's_sign": {"agree": 3, "disagree": 0}, "on_each_pair's_order": {"agree": 3, "disagree": 0}}, "PBEsol against r²SCAN+rVV10": {"on_each_member's_sign": {"agree": 3, "disagree": 0}, "on_each_pair's_order": {"agree": 3, "disagree": 0}, "mean_difference": -0.503, "mean_absolute_difference_as_percent_of_the_mean_size": 12.1, "mean_absolute_difference_in_changes_between_members_as_percent_of_their_mean_size": 10.6}, "LDA against r²SCAN+rVV10": {"on_each_member's_sign": {"agree": 3, "disagree": 0}, "on_each_pair's_order": {"agree": 3, "disagree": 0}, "mean_difference": -0.56, "mean_absolute_difference_as_percent_of_the_mean_size": 13.5, "mean_absolute_difference_in_changes_between_members_as_percent_of_their_mean_size": 4.8}, "HSE06 against r²SCAN+rVV10": {"on_each_member's_sign": {"agree": 3, "disagree": 0}, "on_each_pair's_order": {"agree": 3, "disagree": 0}, "mean_difference": 1.13, "mean_absolute_difference_as_percent_of_the_mean_size": 27.2, "mean_absolute_difference_in_changes_between_members_as_percent_of_their_mean_size": 3.4}, "dielectric-dependent hybrid against r²SCAN+rVV10": {"on_each_member's_sign": {"agree": 3, "disagree": 0}, "on_each_pair's_order": {"agree": 3, "disagree": 0}, "mean_difference": 1.42, "mean_absolute_difference_as_percent_of_the_mean_size": 34.1, "mean_absolute_difference_in_changes_between_members_as_percent_of_their_mean_size": 25.6}}}]}